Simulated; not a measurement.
{"formula": "BaSrCrSnO6", "space_group": "F-43m", "property": "relaxed structure and formation energy", "method": {"name": "r²SCAN+U (U = 1 eV on Cr)", "program": "dft", "known_error": "On oxides and halides with a U in our tests, it missed measured formation enthalpies by 0.03 eV per atom and volumes by 1% on average. Its competing phases and elements may have used any of our builds. Put on one zero, their energies agreed within 0.13 meV per atom in nine of ten, but about one magnetic run in fifty ended in another state."}, "notes": ["A learned potential took the relaxation's first steps, and DFT finished it. No distortion of lower symmetry was looked for, except any that an order of spins or orbitals brings, so the crystal may be unstable against one.", "The values with spin–orbit coupling rest on a further run, with no atom moved and the spins started along c. All the others leave it out.", "The hull is built from a list of measured and predicted phases of these elements, in the same method. Most of those were relaxed by a learned potential and then loosely by DFT, which in a few left the potential's cell as it was.", "The energies of the metals with a U, and of O₂, F₂ and Cl₂, each have a shift that is fitted to measured formation enthalpies.", "Our list of phases has no other structure of this formula, so none was compared.", "r²SCAN+U can choose the wrong magnetic order, or give one to a crystal that really has none."], "caution": "Some of these results are doubtful; see the notes after them.", "structure": {"cell": {"a": 7.972}, "sites": [["Ba", "4a", 0, 0, 0], ["Sr", "4b", 0.5, 0.5, 0.5], ["Cr", "4c", 0.25, 0.25, 0.25], ["Sn", "4d", 0.75, 0.75, 0.75], ["O", "24g", 0.0077, 0.25, 0.25]], "relaxed_in": "r²SCAN+U (U = 1 eV on Cr)", "before_relaxation": {"source": "a calculated one from the Alexandria database", "space_group": "F-43m", "cell": {"a": 8.111}, "sites": [["Ba", "4a", 0, 0, 0], ["Sr", "4b", 0.5, 0.5, 0.5], ["Cr", "4c", 0.25, 0.25, 0.25], ["Sn", "4d", 0.75, 0.75, 0.75], ["O", "24g", 0.0058, 0.25, 0.25]]}}, "values": {"formation_energy_eV_per_atom": -2.535, "energy_above_hull_meV_per_atom": 86, "band_gap_eV": 0.41, "gap_is_direct": false, "least_direct_gap_eV": 0.74, "density_g_per_cm3": 6.45, "volume_Å3_per_atom": 12.66, "magnetic_order": "ferromagnetic", "kind_of_order_is_decided_in_this_method": true, "net_moment_μB_per_formula_unit": 2.0, "formation_energy_with_spin_orbit_eV_per_atom": -2.533, "band_gap_with_spin_orbit_eV": 0.41, "dimensions_of_bonding": 3, "is_polar": false, "nearest_neighbours_Å": {"Cr–O": 1.93, "Sn–O": 2.05, "Ba–O": 2.82, "Sr–O": 2.82}, "neighbours": {"Ba": "12 O at 2.82 Å [BaO₁₂ cuboctahedron]", "Sr": "12 O at 2.82 Å [SrO₁₂ cuboctahedron]", "Cr": "6 O at 1.93 Å [CrO₆ octahedron]", "Sn": "6 O at 2.05 Å [SnO₆ octahedron]", "O": "1 Cr at 1.93 Å, 1 Sn at 2.05 Å (Cr–O–Sn 180°), 2 Ba at 2.82 Å and 2 Sr at 2.82 Å"}, "shortest_distances_of_other_pairs_Å": {"Ba–Cr": 3.45, "Ba–Sn": 3.45, "Sr–Cr": 3.45, "Sr–Sn": 3.45, "Ba–Sr": 3.99, "Cr–Sn": 3.99}, "lowest_mixture_of_other_formulas": [{"formula": "SrSnO3", "space_group": "Pnma", "share_of_atoms": 0.375, "formation_energy_eV_per_atom": -2.571, "structure_is_from": "the Materials Project"}, {"formula": "Ba3Cr2O8", "space_group": "C2", "share_of_atoms": 0.325, "formation_energy_eV_per_atom": -2.686, "structure_is_from": "the Materials Project"}, {"formula": "SrCr2O4", "space_group": "Pmmn", "share_of_atoms": 0.175, "formation_energy_eV_per_atom": -2.66, "structure_is_from": "the Materials Project"}, {"formula": "BaSnO3", "space_group": "Pm-3m", "share_of_atoms": 0.125, "formation_energy_eV_per_atom": -2.552, "structure_is_from": "the Materials Project"}], "energy_above_that_mixture_meV_per_atom": 86}, "notes_on_the_results": {"notes": ["Through its 12 O, Ba shares faces with 6 Sr, 4 Cr and 4 Sn, and corners with 12 Ba. Through its 12 O, Sr shares faces with 6 Ba, 4 Cr and 4 Sn, and corners with 12 Sr. Through its 6 O, Cr shares faces with 4 Ba and 4 Sr, and corners with 6 Sn. Through its 6 O, Sn shares faces with 4 Ba and 4 Sr, and corners with 6 Cr.", "The formation energy is relative to bcc Ba, fcc Sr (ferromagnetic in r²SCAN, unlike the real metal; the moments lower that metal by about 8 meV per Sr atom), Cr's fitted energy, grey Sn and O₂'s fitted energy.", "Occupations of the d shells' natural orbitals, out of 1 for each spin, with U = 1 eV on Cr: Cr, majority 0.97 × 2, 0.38 × 3 and minority 0.31 × 2, 0.21, 0.16 × 2.", "The electrons with a U may settle in several states, and this is the lowest that a search found in this cell. The orbitals with a U have less symmetry than the starting structure, and the atoms were free to follow.", "The band gap is indirect, from X to L. Both edges of the gap belong to the majority spin. The least direct gap within one spin lies at a point near k = (0.68, 0.68, 0.06). Here k is in the reciprocal axes of the conventional cell.", "In our tests on oxides of tetravalent or pentavalent Cr, so narrow a gap in r²SCAN with a U was typically a quarter of HSE06's. So it may be several times too narrow, though the only one that we could set against measurement was too wide."]}, "run_times": {"relaxation_and_ground_state": ["The learned potential PET-OMat, first guess at the structure, which DFT may not use (10 atoms): 9 s on 4 vCPUs (AMD EPYC).", "r²SCAN+U single point, 20 runs (10 atoms): from 8 s (98 k-points, light settings) to 34 s (400 k-points, spin-polarised) on 4 vCPUs (AMD EPYC), summing to 4.9 min.", "r²SCAN+U single point, 6 runs (spin-polarised): from 8 s (20 atoms, 64 k-points, light settings) to 70 s (40 atoms, 100 k-points) on 16 vCPUs, summing to 2.9 min.", "r²SCAN+U search for the lowest filling of the orbitals, 3 runs (10 atoms, 3×3×3 k-mesh, spin-polarised, light settings): 7 to 71 s each on 4 vCPUs (AMD EPYC), summing to 2.1 min.", "r²SCAN+U relaxation (10 atoms, 5×5×5 k-mesh, spin-polarised, 5 steps): 27 s on 4 vCPUs (AMD EPYC).", "r²SCAN+U relaxation, 5 runs (spin-polarised): from 12 s (10 atoms, 400 k-points, 2 steps) to 71 s (20 atoms, 200 k-points, 7 steps) on 16 vCPUs (AMD EPYC), summing to 2.7 min.", "r²SCAN+U single point with band energies, 2 runs (10 atoms, 400 k-points, spin-polarised): 17 s (bands at 33 k-points) and 23 s (bands at 111 k-points) on 16 vCPUs (AMD EPYC).", "r²SCAN+U single point with band energies, 2 runs (10 atoms, spin-polarised): 19 s (98 k-points, bands at 14 k-points) and 30 s (400 k-points, bands at 12 k-points) on 4 vCPUs (AMD EPYC).", "r²SCAN+U+SOC single point with band energies (10 atoms, 98 k-points, bands at 14 k-points): 21 s on 16 vCPUs (AMD EPYC).", "Together these used 2.3 vCPU-hours."]}}